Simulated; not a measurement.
{"material": "amorphous SiO₂/largely crystalline HfO₂ with an oxide layer of 50% Mg and 50% W", "family": "dipole layers between amorphous silica and largely crystalline hafnia", "design": {"dopant": "Mg", "codopant": "W", "share": 50}, "added_cations_1e14_per_cm2": {"Mg": 3.63, "W": 3.63}, "method": "Learned potentials made this structure. NEP89 quenched the two films, and PET-MAD relaxed them, and then, with every mass set to 25 u, melted the middle of the stack at 5000 K, held it at 3200 K for 4.5 ps, cooled it to 1400 K in 9 ps and then to 100 K, and relaxed it. r²SCAN at 500 eV (PAW, Γ point, dipole correction) then relaxed it for up to 12 steps, towards 0.12 eV/Å. Atoms tagged 0 stayed where the potentials put them, and those tagged 2 moved as one body. The undoped stacks' and crystalline oxides' values were calculated beforehand in the DFT code, with the same PAW files. A threshold shift is the vacuum step of a blank, which is the same stack with a layer of HfO₂, less this stack's.", "check_against_measurements": "This method missed its check: for six elements, differences between mean shifts were 0.32 V off, where 0.25 was allowed and predicting no change gives 0.44. That supports a large change's direction, and not its size. The other quantities are unchecked. No measured shift was compared for W.", "limits": "There is no silicon channel, gate metal or fixed charge, and the layer was put at the interface by hand. The potentials have no explicit long-range electrostatics. PET-MAD's energies favour large dipoles more than r²SCAN's do, so it probably exaggerates differences between layers. The slab's free faces can set its gap. The melt's height is fixed by an assumed volume for each oxide, which the added thickness mostly repeats.", "note": "This is one small glass. Its step scatters from glass to glass by 0.6 to 1.2 V, depending on the layer, so only the mean of many is a prediction. A state's shares are as the DFT code divides it among the atoms, and another division would give other shares.", "zero_of_the_shifts": "The blank only adds HfO₂ to HfO₂, which should shift nothing, yet its vacuum step lies 0.26 ± 0.05 V from that of the stack with no layer, for an unknown cause. So the zero of these shifts is unsure by about that much, and those from the blank were mostly more negative than the measured ones. This layer's mean shift is negative from the blank and positive from the stack with no layer, so the calculation doesn't show which way it moves a threshold.", "threshold_shift_of_all_cells_V": {"mean": -0.218, "standard_error": 0.084, "cells": 128, "mean_from_the_stack_with_no_layer": 0.047}, "r2SCAN": {"vacuum_step_hafnia_less_silica_eV": -1.59, "slab_gap_eV": 2.707, "highest_filled_state_shares": {"Si": 0.01, "O": 0.96, "Hf": 0.02, "W": 0.01, "Mg": 0.01}, "lowest_empty_state_shares": {"Si": 0.0, "O": 0.37, "Hf": 0.04, "W": 0.59, "Mg": 0.01}, "threshold_shift_V": 0.062, "largest_force_left_eV_per_angstrom": 0.091, "dopants": {"Mg": {"effective_coordination_number": 4.49, "oxygen_bond_angstrom": 2.017, "share_of_its_oxygens_on_Si": 0.16, "share_of_its_oxygens_on_Hf": 0.68}, "W": {"effective_coordination_number": 4.84, "oxygen_bond_angstrom": 1.868, "share_of_its_oxygens_on_Si": 0.0, "share_of_its_oxygens_on_Hf": 0.75}}, "Si_O_Si_bridges": 45, "oxygens_on_one_Si": 6, "O_O_bonds": 0}, "structure_from_the_learned_potentials": {"cell_angstrom": [10.5, 10.5, 29.0], "elements": "Si O O O O O O O O O Si O Si O O Si Si Si O O O O Si O O O O O Si O O Si O O O Si Si O O O O O O O O Si O Si O O Si Si Si O Si Si Si Si O O Si O O Si O O O Si O O Si O O O Hf Hf Hf O O Hf Hf O O O O Hf O O O Hf O O Hf O O O Hf O O Hf Hf Hf O Hf O O O O Hf O Hf O O O Hf Hf O O O O Hf O Hf O Hf O O O O Hf O O O O O O O Hf O O O O Hf Hf O W Mg O O W O O O O Mg O O O O W O O O O W O Mg Mg", "tags": "101111111000101100001001001001001111110001001000101111111000110011000111211211111111222211121212121221211221222221112122212122121222112111211222111111111111111111111111", "positions_angstrom": [[6.654, 4.385, 11.72], [1.604, 3.578, 8.487], [8.796, 1.532, 9.786], [0.05, 3.218, 10.516], [8.094, 3.663, 11.311], [5.588, 9.696, 10.563], [6.841, 1.802, 15.63], [5.842, 4.706, 10.304], [6.131, 0.265, 12.953], [5.848, 6.997, 8.85], [1.526, 3.075, 6.954], [8.261, 9.441, 5.223], [9.199, 2.533, 10.988], [1.726, 1.472, 6.889], [9.795, 7.807, 11.393], [0.592, 8.695, 11.637], [8.939, 3.014, 5.869], [4.393, 4.19, 6.896], [9.164, 0.213, 7.346], [5.529, 4.785, 5.838], [3.955, 1.176, 10.18], [5.599, 0.946, 6.052], [9.341, 0.075, 5.728], [0.392, 9.762, 12.84], [7.541, 5.536, 7.407], [2.897, 3.779, 6.291], [2.753, 3.327, 10.802], [0.413, 10.182, 5.467], [8.28, 0.438, 8.666], [1.848, 7.67, 11.784], [4.138, 5.215, 8.129], [7.196, 8.347, 5.855], [1.694, 7.326, 9.144], [7.629, 8.847, 11.795], [8.44, 9.542, 9.486], [0.606, 0.87, 12.77], [1.736, 8.932, 9.18], [6.776, 5.815, 12.479], [1.435, 9.415, 7.707], [3.192, 10.084, 5.818], [8.231, 4.339, 5.166], [9.699, 1.782, 12.456], [5.116, 2.912, 7.592], [6.744, 0.899, 8.381], [8.249, 6.962, 9.69], [7.1, 5.345, 5.848], [7.702, 2.66, 6.893], [7.386, 6.855, 8.351], [3.14, 9.232, 9.902], [7.171, 6.848, 5.167], [1.426, 3.866, 10.063], [4.924, 5.78, 9.466], [3.084, 1.861, 11.361], [6.021, 3.298, 12.73], [4.378, 10.207, 9.658], [8.508, 8.326, 10.561], [6.15, 9.413, 12.071], [1.708, 10.411, 6.45], [7.702, 8.119, 7.385], [9.097, 1.572, 5.077], [6.15, 6.891, 13.567], [5.435, 8.166, 12.797], [4.488, 10.1, 8.047], [6.295, 1.896, 7.19], [0.674, 9.537, 10.232], [1.64, 1.14, 11.575], [5.653, 8.899, 5.873], [4.717, 10.113, 6.438], [10.487, 3.394, 6.38], [1.313, 5.361, 10.607], [2.223, 6.668, 10.54], [3.804, 6.353, 10.482], [4.637, 5.942, 23.922], [0.73, 6.067, 20.298], [4.502, 6.682, 16.19], [6.076, 9.445, 22.396], [0.176, 4.252, 19.452], [0.872, 0.742, 18.59], [6.275, 9.266, 20.242], [7.376, 0.41, 19.748], [2.025, 7.615, 19.773], [5.176, 3.431, 15.522], [6.324, 5.546, 16.573], [1.082, 9.452, 20.255], [2.196, 5.944, 23.871], [0.826, 2.444, 22.39], [9.888, 9.444, 23.922], [4.961, 0.695, 22.104], [6.442, 6.197, 20.184], [5.358, 1.826, 13.875], [0.664, 4.134, 14.824], [10.21, 7.694, 22.108], [4.896, 9.914, 16.675], [4.962, 7.693, 22.109], [3.719, 6.273, 20.28], [10.212, 4.195, 22.106], [2.148, 0.921, 15.952], [2.196, 2.445, 23.864], [5.574, 8.063, 17.545], [8.742, 4.193, 23.499], [6.079, 2.444, 22.401], [6.918, 4.171, 19.531], [9.888, 5.944, 23.922], [4.958, 7.744, 19.474], [8.065, 7.235, 18.137], [4.961, 4.193, 22.108], [2.237, 0.692, 21.909], [0.701, 2.626, 20.337], [0.827, 5.945, 22.396], [2.196, 9.448, 23.869], [3.489, 4.192, 23.497], [7.446, 2.447, 23.878], [7.489, 4.19, 21.915], [4.076, 0.725, 15.285], [3.426, 4.216, 20.044], [8.404, 7.141, 19.914], [7.489, 0.7, 21.915], [7.506, 3.413, 17.718], [7.488, 7.694, 21.914], [4.636, 9.443, 23.92], [3.49, 0.692, 23.494], [2.093, 4.478, 18.654], [6.076, 5.943, 22.398], [3.534, 2.218, 19.994], [3.49, 7.692, 23.498], [7.446, 9.448, 23.869], [3.146, 7.407, 18.12], [2.239, 4.196, 21.91], [6.855, 9.82, 15.816], [8.741, 7.694, 23.498], [9.89, 2.443, 23.919], [10.21, 0.694, 22.104], [3.612, 9.162, 19.994], [3.401, 0.286, 17.754], [4.637, 2.442, 23.923], [6.649, 2.336, 20.255], [7.21, 7.32, 14.668], [2.624, 0.494, 19.713], [7.446, 5.945, 23.871], [0.498, 8.083, 18.318], [8.785, 5.089, 19.702], [2.239, 7.694, 21.914], [0.826, 9.444, 22.394], [8.742, 0.694, 23.499], [1.048, 1.38, 14.24], [6.882, 3.905, 16.075], [7.641, 7.946, 16.391], [9.303, 1.379, 15.769], [2.222, 2.764, 16.586], [7.937, 0.619, 16.626], [8.208, 4.005, 14.923], [8.975, 9.343, 19.693], [4.862, 6.238, 14.344], [6.355, 0.452, 17.995], [1.847, 8.115, 16.66], [5.013, 4.197, 18.763], [1.006, 9.876, 16.569], [10.385, 4.164, 17.451], [3.195, 5.164, 16.363], [10.318, 9.794, 18.341], [0.987, 6.412, 16.206], [8.794, 0.962, 18.362], [9.001, 9.468, 16.962], [3.732, 1.869, 12.809], [1.288, 4.673, 16.37], [3.679, 8.499, 15.805], [9.8, 2.754, 14.454], [3.958, 3.516, 17.129]]}, "structure_after_r2SCAN": {"cell_angstrom": [10.5, 10.5, 29.0], "elements": "Si O O O O O O O O O Si O Si O O Si Si Si O O O O Si O O O O O Si O O Si O O O Si Si O O O O O O O O Si O Si O O Si Si Si O Si Si Si Si O O Si O O Si O O O Si O O Si O O O Hf Hf Hf O O Hf Hf O O O O Hf O O O Hf O O Hf O O O Hf O O Hf Hf Hf O Hf O O O O Hf O Hf O O O Hf Hf O O O O Hf O Hf O Hf O O O O Hf O O O O O O O Hf O O O O Hf Hf O W Mg O O W O O O O Mg O O O O W O O O O W O Mg Mg", "tags": "101111111000101100001001001001001111110001001000101111111000110011000111211211111111222211121212121221211221222221112122212122121222112111211222111111111111111111111111", "positions_angstrom": [[6.559, 4.25, 11.607], [1.604, 3.578, 8.487], [8.848, 1.58, 9.682], [-0.015, 3.338, 10.52], [8.045, 3.618, 11.296], [5.578, 9.742, 10.451], [6.715, 1.624, 15.393], [5.87, 4.603, 10.151], [5.982, 0.069, 12.909], [5.848, 6.997, 8.85], [1.526, 3.075, 6.954], [8.261, 9.441, 5.223], [9.18, 2.544, 10.92], [1.726, 1.472, 6.889], [9.705, 7.753, 11.496], [0.555, 8.58, 11.589], [8.939, 3.014, 5.869], [4.393, 4.19, 6.896], [9.164, 0.213, 7.346], [5.529, 4.785, 5.838], [3.984, 1.328, 10.09], [5.599, 0.946, 6.052], [9.341, 0.075, 5.728], [0.408, 9.713, 12.725], [7.541, 5.536, 7.407], [2.897, 3.779, 6.291], [2.666, 3.388, 10.843], [0.413, 10.182, 5.467], [8.28, 0.438, 8.666], [1.858, 7.625, 11.733], [4.138, 5.215, 8.129], [7.196, 8.347, 5.855], [2.034, 7.357, 9.069], [7.471, 8.652, 11.78], [8.396, 9.575, 9.571], [0.575, 0.814, 12.595], [1.781, 8.937, 9.165], [6.569, 5.686, 12.394], [1.435, 9.415, 7.707], [3.192, 10.084, 5.818], [8.231, 4.339, 5.166], [9.648, 1.698, 12.321], [5.116, 2.912, 7.592], [6.744, 0.899, 8.381], [8.287, 6.95, 9.661], [7.1, 5.345, 5.848], [7.702, 2.66, 6.893], [7.386, 6.855, 8.351], [3.04, 9.488, 9.989], [7.171, 6.848, 5.167], [1.378, 3.92, 10.039], [4.952, 5.747, 9.435], [2.984, 1.872, 11.249], [5.88, 3.12, 12.52], [4.352, 10.323, 9.626], [8.471, 8.291, 10.579], [6.007, 9.291, 11.944], [1.708, 10.411, 6.45], [7.702, 8.119, 7.385], [9.097, 1.572, 5.077], [5.612, 6.694, 13.252], [5.134, 8.032, 12.455], [4.488, 10.1, 8.047], [6.295, 1.896, 7.19], [0.558, 9.316, 10.133], [1.533, 1.116, 11.336], [5.653, 8.899, 5.873], [4.717, 10.113, 6.438], [10.487, 3.394, 6.38], [1.288, 5.447, 10.464], [2.327, 6.65, 10.504], [3.885, 6.249, 10.548], [4.406, 5.681, 23.606], [0.487, 5.825, 19.986], [4.419, 6.49, 15.742], [5.845, 9.184, 22.08], [-0.044, 4.008, 19.083], [0.7, 0.487, 18.301], [6.071, 9.019, 19.927], [7.185, 0.151, 19.444], [1.835, 7.33, 19.469], [5.036, 3.23, 15.272], [6.129, 5.258, 16.367], [0.862, 9.187, 19.935], [1.964, 5.683, 23.555], [0.594, 2.184, 22.074], [9.656, 9.183, 23.606], [4.73, 0.434, 21.788], [6.233, 5.954, 19.864], [5.195, 1.682, 13.713], [0.632, 3.971, 14.501], [9.979, 7.434, 21.792], [4.752, 9.695, 16.393], [4.731, 7.432, 21.793], [3.501, 6.012, 19.994], [9.98, 3.934, 21.79], [2.011, 0.72, 15.776], [1.964, 2.184, 23.548], [5.434, 7.869, 17.268], [8.51, 3.932, 23.183], [5.847, 2.183, 22.085], [6.72, 3.917, 19.26], [9.656, 5.683, 23.606], [4.749, 7.488, 19.162], [7.925, 6.944, 17.814], [4.73, 3.932, 21.792], [2.006, 0.431, 21.593], [0.451, 2.402, 20.012], [0.595, 5.684, 22.08], [1.964, 9.187, 23.553], [3.258, 3.931, 23.18], [7.215, 2.186, 23.562], [7.258, 3.929, 21.599], [3.931, 0.558, 15.092], [3.208, 3.962, 19.752], [8.208, 6.888, 19.598], [7.258, 0.439, 21.599], [7.38, 3.153, 17.489], [7.257, 7.433, 21.598], [4.405, 9.182, 23.604], [3.258, 0.432, 23.178], [1.893, 4.31, 18.365], [5.844, 5.682, 22.082], [3.302, 1.962, 19.722], [3.259, 7.432, 23.182], [7.215, 9.187, 23.553], [3.011, 7.206, 17.846], [2.008, 3.935, 21.594], [6.722, 9.632, 15.52], [8.509, 7.433, 23.182], [9.658, 2.182, 23.603], [9.979, 0.433, 21.788], [3.403, 8.89, 19.76], [3.239, -0.0, 17.504], [4.405, 2.181, 23.607], [6.439, 2.071, 19.954], [6.272, 7.138, 14.676], [2.454, 0.218, 19.434], [7.215, 5.684, 23.555], [0.336, 7.804, 18.009], [8.581, 4.832, 19.405], [2.007, 7.433, 21.598], [0.595, 9.183, 22.078], [8.51, 0.433, 23.183], [0.988, 1.298, 14.072], [6.763, 3.66, 15.85], [7.323, 7.776, 16.197], [9.176, 1.138, 15.482], [2.086, 2.558, 16.379], [7.817, 0.403, 16.354], [8.089, 3.84, 14.703], [8.778, 9.067, 19.374], [4.287, 5.966, 13.839], [6.186, 0.232, 17.693], [1.732, 7.887, 16.365], [4.814, 3.927, 18.51], [0.842, 9.627, 16.308], [10.233, 3.901, 17.085], [3.071, 4.97, 16.075], [10.177, 9.507, 18.05], [0.818, 6.215, 15.948], [8.626, 0.736, 18.08], [8.833, 9.228, 16.685], [3.539, 1.731, 12.723], [1.186, 4.492, 16.078], [3.524, 8.294, 15.507], [9.712, 2.621, 14.286], [3.821, 3.335, 16.839]]}, "run_times": ["melt and quench of 2 cells with the learned potential PET-MAD, 64 runs (168 atoms): 2,163 to 6,279 s each on 4 vCPUs (AMD EPYC, Intel Xeon).", "r²SCAN relaxation, 128 runs (168 atoms): 108 to 1,215 s each on 16 vCPUs (AMD EPYC, Intel Xeon).", "HSE06 single point, 4 runs (168 atoms): 489 to 774 s each on 16 vCPUs (AMD EPYC)."]}